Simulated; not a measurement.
{"formula": "Sb1.75Cr0.25S3", "space_group": "P1", "property": "random alloy", "of": {"alloy": "(Sb1-xCrx)2S3", "x": 0.125}, "method": {"name": "r²SCAN+rVV10 on a special quasirandom cell of 60 atoms, at 0 K and without the entropy of mixing; the gap is HSE06's without spin–orbit coupling, from that cell's highest filled level to its lowest empty one", "program": "The DFT code, and icet 4.0 for the arrangement", "known_error": "In our tests on 44 magnetic insulators of 3d metals, HSE06 missed the measured gap, mostly an edge of absorption, by 0.7 eV on average, and was usually too wide."}, "notes": ["The gap is that of one small arrangement, whose outermost levels may lie on a few atoms, so it can differ in a larger cell.", "Without a U, r²SCAN's gap in a compound with moments on an open d shell can be several times too narrow, or missing.", "HSE06 can hold up the moments of an open d shell, and open a false gap in a compound that is really a metal, or make a real gap far too wide.", "r²SCAN+rVV10 can choose the wrong magnetic order for an end member, or give one to a crystal that really has none.", "Spin–orbit coupling is left out, which may narrow the gap.", "The cell holds only 3 Cr atoms, so it is a rough stand-in for a random alloy.", "Cr could take 8 kinds of site, and which it prefers wasn't sought."], "caution": "Some of these results are doubtful; see the notes after them.", "structure": {"cell": {"a": 3.822, "b": 10.234, "c": 12.555, "alpha": 90, "beta": 90, "gamma": 90}, "sites": [[{"Sb": 0.875, "Cr": 0.125}, "1a", 0, 0, 0], [{"Sb": 0.875, "Cr": 0.125}, "1a", 0, 0.1708, 0.5], [{"Sb": 0.875, "Cr": 0.125}, "1a", 0, 0.3658, 0.1814], [{"Sb": 0.875, "Cr": 0.125}, "1a", 0, 0.8049, 0.6814], [{"Sb": 0.875, "Cr": 0.125}, "1a", 0.375, 0.3049, 0.9004], [{"Sb": 0.875, "Cr": 0.125}, "1a", 0.5, 0.5, 0.5819], [{"Sb": 0.875, "Cr": 0.125}, "1a", 0.5, 0.6708, 0.0819], [{"Sb": 0.875, "Cr": 0.125}, "1a", 0.5, 0.8658, 0.4004], ["S", "1a", 0, 0.0218, 0.3353], ["S", "1a", 0, 0.3691, 0.6627], ["S", "1a", 0, 0.4788, 0.0057], ["S", "1a", 0, 0.692, 0.5057], ["S", "1a", 0, 0.8017, 0.1627], ["S", "1a", 0.25, 0.8691, 0.9192], ["S", "1a", 0.5, 0.192, 0.0761], ["S", "1a", 0.5, 0.5218, 0.2465], ["S", "1a", 0.5, 0.9788, 0.5761], ["S", "1a", 0.625, 0.3017, 0.4192], ["S", "1a", 0.625, 0.649, 0.7465], ["S", "1a", 0.75, 0.149, 0.8353]], "relaxed_in": "r²SCAN+rVV10", "starting_structure": "one between the relaxed Sb2S3 and Cr2S3, both begun in the structure of Sb2S3, which is a measured one from the Crystallography Open Database"}, "values": {"band_gap_eV": 1.21, "mixing_energy_meV_per_atom": 33.7, "interaction_parameter_eV_per_shared_site": 0.771, "formation_energy_eV_per_atom": -0.357, "net_spin_moment_μB_per_atom": 0.15, "mean_sizes_of_spin_moments_in_atomic_spheres_μB": {"Cr": 2.73}, "density_g_per_cm3": 4.36, "volume_Å3_per_atom": 24.54, "volume_above_vegards_law_percent": 2.2}, "ground_state": {"method": "r²SCAN+rVV10", "program": "dft", "energy_above_hull_meV_per_atom": 60}, "notes_on_the_results": {"notes": ["The cell didn't keep the structure that is given, since its atoms moved up to 1.2 Å from their sites, so its values are those of a distorted form.", "Cr2S3 relaxes far from this structure, into space group Pmc2_1, and the mixing energy and Vegard's law are taken from that form.", "Among measured and predicted phases the hull is of Sb2S3 (Pnma) and CrSbS3 (Pnma), and lies 26 meV per atom below those end members.", "The cell's spins were started in the ferromagnetic order that was found for Cr2S3. No other start was tried, so a lower state may exist, and a real alloy's spins may be disordered. The mixing energy is taken from each end member's own lowest state, which for Sb2S3 has no moments.", "The structure is the supercell's average, in Sb2S3's symmetry, and the atoms lie up to 1.24 Å from its sites. A learned potential took the relaxation's first steps, and DFT finished it.", "The formation energy is relative to rhombohedral Sb, antiferromagnetic bcc Cr and orthorhombic S₈."]}, "run_times": {"this_property": ["r²SCAN+rVV10 single point, 2 runs (20 atoms): 5 s (12 k-points) and 15 s (20 k-points, spin-polarised) on 4 vCPUs (AMD EPYC).", "r²SCAN+rVV10 relaxation, 2 runs (20 atoms): 28 s (90 k-points, 5 steps) and 39 s (20 k-points, 8 steps) on 4 vCPUs.", "r²SCAN+rVV10 single point with band energies, 2 runs (20 atoms, 20 k-points): 4 s (bands at 17 k-points) and 9 s (bands at 59 k-points) on 16 vCPUs (AMD EPYC).", "r²SCAN+rVV10 single point with band energies, 2 runs (20 atoms, 20 k-points, bands at 8 k-points): 7 to 8 s each on 4 vCPUs (AMD EPYC).", "r²SCAN+rVV10+SOC single point with band energies (20 atoms, 12 k-points, bands at 13 k-points): 11 s on 16 vCPUs (AMD EPYC).", "The learned potential PET-OMat, first guess at the structure, which DFT may not use (20 atoms): 11 s on 4 vCPUs (Intel Xeon).", "r²SCAN+rVV10 single point, 4 runs (20 atoms): from 10 s (20 k-points, spin-polarised) to 24 s (32 k-points, spin-polarised, light settings) on 4 vCPUs, summing to 68 s.", "r²SCAN+rVV10 single point, 80 runs (spin-polarised): from 4 s (20 atoms, 36 k-points, light settings) to 5.0 min (60 atoms, 72 k-points) on 16 vCPUs, summing to 21 min.", "r²SCAN+rVV10 relaxation, 21 runs (spin-polarised): from 12 s (20 atoms, 96 k-points, 2 steps) to 4.2 min (20 atoms, 60 k-points, 19 steps) on 16 vCPUs, summing to 23 min.", "r²SCAN+rVV10 single point with band energies, 7 runs (spin-polarised): from 68 s (20 atoms, 224 k-points, bands at 34 k-points) to 16 min (60 atoms, 72 k-points, bands at 68 k-points) on 16 vCPUs (Intel Xeon), summing to 44 min.", "The learned potential PET-OMat, relaxations of the shaken end members, with the choice of their supercell (60 atoms): 27 s on 4 vCPUs (Intel Xeon).", "icet and the learned potential PET-OMat, search for a special quasirandom structure, and its relaxation to start DFT from (60 atoms): 95 s on 4 vCPUs (Intel Xeon).", "r²SCAN+rVV10 relaxation, unconverged, 2 runs (60 atoms, 36 k-points, spin-polarised, 6 steps): 14 to 16 min each on 16 vCPUs (Intel Xeon).", "HSE06 single point with band energies (60 atoms, 4 k-points, bands at 3 k-points, spin-polarised): 4.2 min on 32 vCPUs (Intel Xeon).", "Together these used 34 vCPU-hours.", "Of these, the runs added for a random alloy's supercell (methods run: r²SCAN+rVV10, a learned potential, HSE06) used 34 vCPU-hours.", "A calculation may also rest on runs that weren't added for it.", "Its runs, timed or not, include those on its pure end members."]}}